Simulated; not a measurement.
{"film": "amorphous InGaZnO₄", "defect": "one H in an oxygen vacancy", "method": "Plane-wave PAW DFT in VASP 6.6.1, with the potentials In_d, Ga_d_GW, Zn, O and H, at 450 eV, in a periodic amorphous cell of about 72 metal atoms, made self-consistent at the one k-point (¼, ¼, ¼). Each run begins with a rough one in PBEsol, which in a charged cell gives a BRMIX warning, as it starts from neutral atoms. Every run is a single point at a structure that r²SCAN relaxed in our DFT code, in a cell that a learned potential had quenched. A defect's structure is a minimum from a search about one site. It needn't be the lowest there, nor its charge the stable one. The cell has one defect for about 100 O, and a uniform background cancels any charge. Its O are matched to the perfect film's by the least movement, which also names any vacant site, and a distance from the defect is from the nearest of that site and its H. r²SCAN and LAK are meta-GGAs, and HSE06 is a screened hybrid. A quadrupole coupling, as NMR sees it, is C_Q = eQV_zz/h, where V_zz is the largest principal value in size of the electric field gradient at the nucleus, with the atoms at rest and no spin. η is that tensor's asymmetry, from 0 to 1, and near 1 the sign of C_Q means little. Q is 2.85783 for ²H, −25.58 for ¹⁷O, 772 for ¹¹⁵In, 107 for ⁷¹Ga and 122 for ⁶⁷Zn, in mb (Pyykkö, Mol. Phys. 116, 1328, 2018), the last good to 8%. The cores are frozen, so their polarisation is left out. The atoms described are any H, any hydroxyl's O, the nearest metal to any H on metal and, where electrons are trapped, the nearby metal or pair of metals whose spheres gain most s electrons in r²SCAN. Beside an H, those must also match the metals that hold the electrons in our DFT code. If that leaves no O or no metal, the most changed one is added, which is that within 4 Å whose 1s level the defect moves most, up or down. In, Ga and Zn count as bonded to O within 2.65, 2.35 and 2.5 Å, and to H within 2.45, 2.2 and 2.25, and H to O within 1.3.", "film's_making": "The film is modelled by 8 cubic, periodic and stoichiometric cells of 168 atoms, with no surface and no hydrogen of their own. A learned potential cooled each from a melt, at 10 K/ps from 1,900 to 700 K, at no pressure. r²SCAN relaxed the cells to zero pressure, though a cube keeps a shear stress of about 1 GPa, and aged them: it put a vacancy (neutral, and +2) or a proton at each O, or a hydride beside each metal atom, relaxed, undid that and relaxed again, and kept any form that was over 0.04 eV lower with no O–O or metal–metal bond. A wider search can still find lower ones. A sputtered or ALD film isn't made so, and its structure may differ.", "known_errors": "Against PySCF's r²SCAN with all electrons in 11 small molecules, the gradients at In, Ga and Zn were on average 10 to 12% too small with the usual potentials, and 2 to 4% with semicore ones, which free the next s and p shells. With either they were about 4% too small at O, and 3% too large at H. In four cells of amorphous InGaZnO₄, semicore potentials raised In's by 10%, Ga's by 9% and Zn's by 4%. No value here is corrected for that. In five defects' cells with the usual potentials, a cutoff of 600 eV or four k-points moved an element's in r²SCAN by under 1% on average. No larger cell was tried, and no second code has repeated a film.", "lab_check": "Against seven measured couplings of Zn, Ga and O in crystalline oxides and hydroxides, r²SCAN's median miss was 20%, which misses our bar of 15%, LAK's 20% and HSE06's 18%. r²SCAN's were 20 to 26% too small at three Ga, 43% at the one Zn, and up to 17% too large at three O. With semicore potentials, which we tried afterwards, its median miss was 18%. We found none at In or H, or in a film.", "series": "Quadrupole couplings: single H atoms in oxygen vacancies in amorphous InGaZnO₄", "cell": {"name": "cell 7, site 117", "atoms_with_no_defect": "In24 Ga24 Zn24 O96", "side_Å": 12.85, "film's_density_g/cm³": 5.84}, "charge": "+1", "hydrogen_is": "H on metal", "metals_about_the_vacant_site_in_the_perfect_film": "InGaZn", "atoms_within_4_Å_of_the_defect_or_described_below,_by_their_numbers_in_this_cell,_xyz_in_Å": "the vacant site: 0.30 0.07 -0.20; H 167: 0.00 0.00 0.00; Ga 42: 0.06 0.03 1.58; Zn 68: 2.03 -0.01 -1.39; O 133: 0.39 0.93 -2.41; In 2: -0.87 1.95 -1.16; O 154: 1.44 -1.90 -1.53; O 103: -1.56 0.61 2.27; O 88: 1.28 1.18 2.27; O 79: 0.50 -1.64 2.33; Zn 69: -0.36 -2.51 -1.50; O 82: 3.21 0.79 -0.08; O 96: -2.75 1.13 -0.62; O 89: -1.49 -1.42 -2.64; O 87: -0.93 3.23 0.48; Ga 37: 2.90 1.62 1.52; Ga 44: -0.20 -3.28 1.55; Zn 64: -0.41 -0.28 -3.86; In 6: -3.27 -0.67 -1.76; O 134: -1.29 -3.64 -0.10; O 155: 2.77 0.14 -3.21; Ga 46: 2.30 -3.33 -0.76", "about_this_form": ["The film doesn't go back once this defect is undone, so its changes include a lasting rearrangement."], "nuclei": [{"nucleus": "²H of atom 167", "is": "an H on metal", "neighbours_(and_how_many_O_each_metal_has)": "Ga at 1.58 Å (3 O), In at 2.43 Å (4 O); nearest O at 2.61 and 2.83 Å", "C_Q_MHz": {"r²SCAN": 0.069, "LAK": 0.072, "HSE06": 0.069}, "η": {"r²SCAN": 0.1, "LAK": 0.1, "HSE06": 0.1}}, {"nucleus": "¹⁷O of atom 133", "is": "the most changed O within 4 Å", "neighbours_(and_how_many_O_each_metal_has)": "Zn at 2.03 Å (5 O), In at 2.04 Å (4 O), Zn at 2.04 Å (4 O), Zn at 2.15 Å (4 O)", "from_the_defect_Å": 2.38, "in_the_perfect_film": "Zn at 1.92 Å (5 O), Zn at 1.95 Å (4 O), In at 2.04 Å (5 O)", "moved_from_there_Å": 0.87, "in_the_perfect_film_in_r²SCAN": {"C_Q_MHz": 5.78, "η": 0.69}, "C_Q_MHz": {"r²SCAN": -3.8, "LAK": -3.57, "HSE06": -4.05}, "η": {"r²SCAN": 0.51, "LAK": 0.53, "HSE06": 0.48}}, {"nucleus": "⁷¹Ga of atom 42", "is": "the nearest metal to an H on metal", "neighbours": "O at 1.81, 1.86 and 1.88 Å; H at 1.58 Å; nearest metal Ga at 3.17 Å", "from_the_defect_Å": 1.58, "in_the_perfect_film": "O at 1.81, 1.82, 1.86 and 1.88 Å; nearest metal Ga at 3.15 Å", "moved_from_there_Å": 0.12, "in_the_perfect_film_in_r²SCAN": {"C_Q_MHz": 8.9, "η": 0.73}, "C_Q_MHz": {"r²SCAN": -12.8, "LAK": -12.6, "HSE06": -12.9}, "η": {"r²SCAN": 0.63, "LAK": 0.64, "HSE06": 0.63}}], "other_atoms_within_4_Å": {"columns": "the atom (and its neighbours), its distance from the defect in Å, C_Q in MHz in the perfect film in r²SCAN, the same here in r²SCAN, LAK and HSE06, and η here in r²SCAN", "rows": ["Zn 68 (4 O) 2.10 28.4 20.9 21.2 21.2 0.65", "In 2 (4 O and 1 H, was 5 O) 2.41 -288 -342 -339 -364 0.57", "O 154 (GaZn2, was GaZn3) 2.64 2.15 3.79 3.50 3.96 0.46", "O 103 (In2Ga) 2.82 4.72 4.69 4.37 4.93 0.39", "O 88 (Ga2Zn) 2.86 4.67 4.71 4.37 4.91 0.48", "O 79 (Ga3) 2.89 6.16 6.04 5.68 6.26 0.28", "Zn 69 (4 O) 2.95 17.4 17.5 17.9 17.9 0.62", "O 82 (GaZn2) 3.00 4.27 4.64 4.24 4.86 0.66", "O 96 (In3Zn) 3.04 -2.98 -3.37 -3.18 -3.53 0.52", "O 89 (In2Zn2) 3.35 1.84 2.03 1.97 2.06 0.53", "O 87 (In2Ga) 3.40 6.48 6.70 6.20 7.03 0.39", "Ga 37 (4 O) 3.49 -15.7 -14.7 -14.7 -15.4 0.76", "Ga 44 (5 O) 3.64 -15.5 -13.4 -13.5 -13.9 0.07", "Zn 64 (4 O) 3.74 20.6 -16.2 -16.4 -16.6 0.51", "In 6 (5 O) 3.78 171 185 180 194 0.94", "O 134 (In2GaZn) 3.87 -2.44 -2.36 -2.29 -2.42 0.55", "O 155 (InZn3) 3.90 1.25 1.77 1.67 1.86 0.78", "Ga 46 (4 O) 3.99 -4.8 -6.0 -6.0 -6.4 0.91"]}, "run_times": ["r²SCAN ground state, with core levels and field gradients, in VASP, 2 runs (168 atoms): 541 to 904 s each on 16 vCPUs (AMD EPYC).", "LAK ground state, with core levels and field gradients, in VASP (168 atoms): 981 s on 16 vCPUs (AMD EPYC).", "HSE06 ground state, with core levels and field gradients, in VASP (168 atoms): 3,907 s on 16 vCPUs (AMD EPYC)."]}